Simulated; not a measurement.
{"series": "Knocking atoms off a rearranged form of fluorinated monoclinic HfO₂(-111), with F, then modified (O replaced by 2 F: 4 in the cell, or 3.1 per nm²), along the normal", "what_changes": "the kicked atoms", "about": "These values are gathered from the members' own records, and the series may have further members that aren't given here. A pair of members is compared in the methods that have both. The methods disagree on it if two put it in opposite orders, each by more than any stated margin, and it's otherwise too close to tell if one is within that margin. Signs are counted likewise. A percentage is null where the mean size is within the margin. Agreement between methods doesn't show that they're right.", "quantities": [{"quantity": "the frozen removal energy, in eV", "methods_and_checks": ["In VASP, on few k-points. The energy to take the kicked atoms far away with every atom frozen, theirs and the slab's, as single points on the r²SCAN structure. The slab and the free atoms are each neutral, and each the lowest that a few starting spins led to. The other methods start from r²SCAN's electronic states, and only rVV10 has long-range dispersion. Nothing relaxes, so it's more than a desorption energy. It can't be measured."], "members": [{"member": "HfF from atom 90, with 8 bonds to F, Hf and O", "note": "Its own record lists doubts.", "r²SCAN": 21.49, "r²SCAN+rVV10": 21.94, "PBEsol": 21.12, "RPBE": 18.51, "HSE06": 21.36}, {"member": "HfF₂ from atom 94, with 4 bonds to F", "note": "Its own record lists doubts.", "r²SCAN": 15.73, "r²SCAN+rVV10": 15.97, "PBEsol": 15.04, "RPBE": 13.66, "HSE06": 16.1}], "agreement": {"margin": 0.1, "all methods": {"on_each_member's_sign": {"agree": 2, "disagree": 0}, "on_each_pair's_order": {"agree": 1, "disagree": 0}}, "r²SCAN+rVV10 against r²SCAN": {"on_each_member's_sign": {"agree": 2, "disagree": 0}, "on_each_pair's_order": {"agree": 1, "disagree": 0}, "mean_difference": 0.345, "mean_absolute_difference_as_percent_of_the_mean_size": 1.9, "mean_absolute_difference_in_changes_between_members_as_percent_of_their_mean_size": 3.6}, "PBEsol against r²SCAN": {"on_each_member's_sign": {"agree": 2, "disagree": 0}, "on_each_pair's_order": {"agree": 1, "disagree": 0}, "mean_difference": -0.53, "mean_absolute_difference_as_percent_of_the_mean_size": 2.8, "mean_absolute_difference_in_changes_between_members_as_percent_of_their_mean_size": 5.6}, "RPBE against r²SCAN": {"on_each_member's_sign": {"agree": 2, "disagree": 0}, "on_each_pair's_order": {"agree": 1, "disagree": 0}, "mean_difference": -2.52, "mean_absolute_difference_as_percent_of_the_mean_size": 13.6, "mean_absolute_difference_in_changes_between_members_as_percent_of_their_mean_size": 15.8}, "HSE06 against r²SCAN": {"on_each_member's_sign": {"agree": 2, "disagree": 0}, "on_each_pair's_order": {"agree": 1, "disagree": 0}, "mean_difference": 0.12, "mean_absolute_difference_as_percent_of_the_mean_size": 1.3, "mean_absolute_difference_in_changes_between_members_as_percent_of_their_mean_size": 8.7}}}]}